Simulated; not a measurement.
{"formula": "CuSCN", "space_group": "R3m", "property": "orbital make-up of the electronic states", "method": {"name": "r²SCAN, with Löwdin's projections of the states", "program": "our DFT code", "known_error": "In our tests on 61 crystals, our DFT code and VASP agreed within 0.05 eV on a centre and 1 point on a share nine times in ten, but another choice of orbitals often changes a share by 10 to 60% of itself, and typically moves a centre by 0.1 eV, or by 0.3 for an early metal's d and 0.7 for a metal's p."}, "notes": ["Our DFT code projects the states on free atoms' orbitals, made orthogonal by Löwdin's method, and our own script averages over energy, so counts and shares are approximate.", "A shell's centre is the mean energy of the middle 80% of its filled states, over all its element's atoms, and its marks are the means around their 10% and 90% points. Its count includes its share of the bonds, so a formally empty shell has one too.", "What a shell has below the lowest energy that is counted, as in the 2s bands of N, O and F, is left out, so its count can be short.", "Energies are from the valence-band top, and states are counted down to −12 eV. A shell may have gaps between its marks, so its centre is a mean and needn't be a level. Weight in a distant band can pull a mark far out, and the centre too.", "The shares of the highest filled and the lowest empty state are means over any states that are degenerate with them. Those within 0.3 eV can differ, since a flatter band nearby can outweigh that state.", "The rest of the states lies in shells that aren't named, such as most elements' outer s, or in no orbital, as between the atoms. Most metals' empty p shells aren't projected on, so their neighbours' counts and shares take in part of that weight.", "The remaining notes are on the crystal's structure and ground state.", "r²SCAN puts Cu's and Ag's filled d levels too high, so such a compound's gap is typically 0.6 to 1.1 eV too narrow, and can close."], "values": {"filled_shells": {"Cu 3d": {"electrons_per_atom": 9.7, "centre_eV": -2.05, "lower_mark_eV": -4.3, "upper_mark_eV": -1.1}, "C 2p": {"electrons_per_atom": 2.2, "centre_eV": -5.88, "lower_mark_eV": -7.5, "upper_mark_eV": -3.0}, "N 2p": {"electrons_per_atom": 3.7, "centre_eV": -5.78, "lower_mark_eV": -8.4, "upper_mark_eV": -2.7}, "S 3p": {"electrons_per_atom": 4.4, "centre_eV": -5.26, "lower_mark_eV": -8.8, "upper_mark_eV": -1.1}}, "shares_within_0.3_eV_of_the_valence_band_top_percent": {"Cu 3d": 51, "S 3p": 36, "N 2p": 11, "C 2p": 1, "the rest": 2}, "shares_within_0.3_eV_of_the_conduction_band_bottom_percent": {"C 2p": 35, "N 2p": 31, "Cu 3d": 5, "S 3p": 2, "the rest": 26}, "shares_of_the_highest_filled_state_percent": {"Cu 3d": 49, "S 3p": 38, "N 2p": 12, "the rest": 1}, "shares_of_the_lowest_empty_state_percent": {"C 2p": 34, "N 2p": 31, "Cu 3d": 6, "S 3p": 2, "the rest": 27}}, "structure": {"cell": {"a": 3.788, "c": 16.378}, "sites": [["Cu", "3a", 0, 0, 0], ["C", "3a", 0, 0, 0.1861], ["N", "3a", 0, 0, 0.115], ["S", "3a", 0, 0, 0.2876]], "relaxed_in": "r²SCAN", "starting_structure": "a calculated one from the Materials Project"}, "ground_state": {"method": "r²SCAN", "program": "our DFT code", "energy_above_hull_meV_per_atom": 286, "magnetic_order": "none"}, "run_times": {"this_property": ["Our DFT code, r²SCAN single point with density of states (4 atoms, 8×8×8 k-mesh, 17×17×17 k-mesh for the density of states): 59 s on 4 vCPUs (Intel Xeon)."]}}